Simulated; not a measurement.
{"formula": "Fe2O(BO3)", "space_group": "Pmc2_1", "property": "effective masses", "method": {"name": "r²SCAN+U without spin–orbit coupling or phonons, as the bare bands' conductivity masses, averaged over each edge's carriers at 300 K", "program": "The DFT code and BoltzTraP2 26.3.1"}, "notes": ["A carrier's mass is the harmonic mean over directions.", "The distance to the next band is the least at one k-point, among the states within 0.1 eV of the edge.", "The moments are held in their order, which a real crystal may have lost at 300 K. Another order, even of nearly the same energy, can halve or double a heavy mass.", "Values are capped at 50 mₑ. A heavier mass is only rough, and the interpolation's noise can make it far too light.", "These masses can depend strongly on the U, and with the same U two codes differed by a quarter in one of our tests. Real carriers in such a crystal may hop as small polarons, which are left out.", "Coordinates of k are in the reciprocal axes of the conventional cell.", "The remaining notes are on the crystal's structure and ground state.", "In our tests on oxides, the gap in r²SCAN with a U missed measured ones by 0.5 eV on average, and was about as often too wide as too narrow.", "r²SCAN+U can choose the wrong magnetic order, or give one to a crystal that really has none."], "caution": "Some of these results are doubtful; see the notes after them.", "values": {"electron_mass_mₑ": 10, "electron_masses_by_direction_mₑ": {"along a": 3.3, "along c": "over 50", "along b": "over 50"}, "electron_density_of_states_mass_mₑ": 9.8, "effective_density_of_conduction_states_at_300_K_per_cm3": 7.7e+20, "conduction_bottom_at": "zone-boundary point k = (0.5, 0.5, 0)", "distance_to_the_next_conduction_band_of_its_spin_eV": 0.43, "hole_mass_mₑ": 19, "hole_masses_by_direction_mₑ": {"along a": 6.7, "along c": "over 50", "along b": "over 50"}, "hole_density_of_states_mass_mₑ": 21, "effective_density_of_valence_states_at_300_K_per_cm3": 2.4e+21, "valence_top_at": "zone-boundary point k = (0.5, 0.5, 0.5)", "distance_to_the_next_valence_band_of_its_spin_eV": 0.0}, "structure": {"cell": {"a": 6.269, "b": 9.442, "c": 9.327}, "sites": [["Fe", "2a", 0, 0.0504, 0.0015], ["Fe", "2a", 0, 0.3209, 0.4916], ["Fe", "2b", 0.5, 0.0539, 1], ["Fe", "2b", 0.5, 0.3153, 0.4863], ["Fe", "4c", 0.2495, 0.1831, 0.7241], ["Fe", "4c", 0.257, 0.4443, 0.2073], ["B", "2a", 0, 0.3731, 0.941], ["B", "2b", 0.5, 0.3686, 0.9396], ["B", "4c", 0.2402, 0.1274, 0.2693], ["O", "2a", 0, 0.1356, 0.5779], ["O", "2a", 0, 0.2429, 0.8731], ["O", "2a", 0, 0.3833, 0.0867], ["O", "2a", 0, 0.4978, 0.8596], ["O", "2b", 0.5, 0.1375, 0.5861], ["O", "2b", 0.5, 0.2398, 0.8732], ["O", "2b", 0.5, 0.3756, 0.0854], ["O", "2b", 0.5, 0.5045, 0.3612], ["O", "4c", 0.2342, 0.1204, 0.124], ["O", "4c", 0.2346, 0.0054, 0.3502], ["O", "4c", 0.252, 0.2599, 0.3369], ["O", "4c", 0.2532, 0.3752, 0.6058]], "relaxed_in": "r²SCAN+U (U = 2.5 eV on Fe)", "starting_structure": "a calculated one from the Materials Project"}, "ground_state": {"method": "r²SCAN+U", "program": "dft", "energy_above_hull_meV_per_atom": 15, "magnetic_order": "antiferromagnetic", "kind_of_order_is_decided_in_this_method": false}, "notes_on_the_results": {"notes": ["The conduction band comes within 0.02 eV of its bottom at the zone-boundary point k = (0.5, 0.5, 0.5) too.", "Electrons, whose edge lies at the zone-boundary point k = (0.5, 0.5, 0): 3.34 mₑ along a, 1100 along c and 3600 along b, with a harmonic mean of 9.97. Their band comes within 0.02 eV of that edge at the zone-boundary point k = (0.5, 0.5, 0.5), where the gap counts as direct. Their density-of-states mass, with all bands and valleys, is 9.77 mₑ. At the edge's own wavevector, the next band of its spin lies 0.64 eV higher. Among the states within 0.1 eV of the edge, that vertical distance falls to about 0.43 eV.", "Holes, whose edge lies at the zone-boundary point k = (0.5, 0.5, 0.5): 6.71 mₑ along a, 300 along c and 640 along b, with a harmonic mean of 19.5. Their density-of-states mass, with all bands and valleys, is 20.7 mₑ. At the edge's own wavevector, the next band of its spin lies 0.01 eV lower. Among the states within 0.1 eV of the edge, that vertical distance falls to zero.", "HSE06 puts the conduction bottom at zone-boundary point k = (0.5, 0, 0), so the electrons' masses may differ from these.", "HSE06 puts the valence top at zone-boundary point k = (0.5, 0, 0), so the holes' masses may differ from these.", "The gap of these bands, 0.30 eV, is well under HSE06's, 0.76, but HSE06 can overstate the gaps of such compounds, so either may be the nearer.", "The real crystal may be a metal, without these band edges.", "The remaining notes are on the crystal's structure and ground state.", "Started from a learned potential's guess instead, DFT relaxes the crystal into another form, with space group Pc and 9.92 Å³ per atom, which is 12 meV per atom lower.", "The crystal lies 15 meV per atom above another structure of this formula, one from the Materials Project in space group P2_1/c, which starts out like this one and relaxes to a lower minimum."], "on_the_method": {"known_error": "We have no test on magnets or on bands as narrow as its electrons' and holes', whose masses depend strongly on the functional and the U, and whose real carriers often hop as small polarons."}}, "run_times": {"this_property": ["r²SCAN+U single point with band energies, 5 runs (56 atoms, 72 k-points, spin-polarised): from 91 s (bands at 1 k-point) to 10 min (bands at 320 k-points) on 16 vCPUs (AMD EPYC), summing to 32 min.", "BoltzTraP2, band interpolation and Boltzmann transport (56 atoms, 12 bands, 257 irreducible k-points): 4 s on 4 vCPUs (Intel Xeon).", "Together these used 8.6 vCPU-hours."]}}